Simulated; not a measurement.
{"formula": "Ba2Nb15O32", "space_group": "R-3", "property": "band gap", "method": {"name": "HSE06, without phonons or spin–orbit coupling", "program": "dft", "known_error": "We have no test on such magnets, and in our tests on 44 magnetic insulators of 3d metals HSE06 missed the measured gap by 0.7 eV on average."}, "notes": ["An atomic sphere holds only a third to three quarters of a 4d or 5d ion's spin.", "The remaining notes are on the crystal's structure and ground state.", "Without a U, r²SCAN can turn an insulating oxide or halide with moments into a metal.", "r²SCAN can give a metal moments that are too large, or that the real one lacks, and can choose the wrong order."], "caution": "Some of these results are doubtful; see the notes after them.", "structure": {"cell": {"a": 7.805, "c": 35.598}, "sites": [["Ba", "6c", 0, 0, 0.3617], ["Nb", "3a", 0, 0, 0], ["Nb", "6c", 0, 0, 0.1393], ["Nb", "18f", 0.0234, 0.2167, 0.533], ["Nb", "18f", 0.0685, 0.4786, 0.4004], ["O", "6c", 0, 0, 0.238], ["O", "18f", 0.014, 0.2175, 0.0321], ["O", "18f", 0.0311, 0.2329, 0.4316], ["O", "18f", 0.0577, 0.2343, 0.2934], ["O", "18f", 0.0622, 0.2353, 0.8959], ["O", "18f", 0.0703, 0.2396, 0.1668]], "relaxed_in": "r²SCAN", "starting_structure": "a calculated one from the Materials Project"}, "values": {"band_gap_eV": 0.11, "gap_type": "direct", "valence_top_at": "Γ", "conduction_bottom_at": "Γ", "least_direct_gap_eV": 0.11, "sizes_of_the_largest_moments_within_atomic_spheres_μB": {"Nb": 0.28}}, "ground_state": {"method": "r²SCAN", "program": "dft", "energy_above_hull_meV_per_atom": 0, "band_gap_eV": 0.0, "magnetic_order": "ferromagnetic"}, "notes_on_the_results": {"notes": ["Both edges belong to the majority spin.", "HSE06 can hold up moments and open a false gap in a compound of a 4d or 5d metal that is really a metal, as many ruthenates and molybdates are.", "The remaining notes are on the crystal's structure and ground state.", "The ground state's Fermi level lies less than 0.1 eV above a gap of about 1.1 eV, with 1 electron between them for every 49 atoms."]}, "run_times": {"this_property": ["HSE06 single point with band energies, 4 runs (49 atoms, 16 k-points, spin-polarised): from 7.7 min to 49 min (both of those: bands at 6 k-points) on 32 vCPUs, summing to 75 min.", "PBEsol+U single point, 2 runs (49 atoms, 4 k-points, spin-polarised): 38 to 58 s each on 4 vCPUs (AMD EPYC).", "PBEsol+U search for the lowest filling of the orbitals (49 atoms, 4 k-points, spin-polarised, light settings): 4.6 min on 16 vCPUs (AMD EPYC).", "Together these used 41 vCPU-hours."]}}